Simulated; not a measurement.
{"material": "amorphous SiO₂/largely crystalline HfO₂ with an oxide layer of Mo, at 3.6×10¹⁴ cations/cm²", "family": "thinner and thicker dipole layers between amorphous silica and largely crystalline hafnia", "design": {"dopant": "Mo", "codopant": null, "share": 50, "cations": 4}, "added_cations_1e14_per_cm2": {"Mo": 3.63}, "method": "Learned potentials made this structure. NEP89 quenched the two films, and PET-MAD relaxed them, and then, with every mass set to 25 u, melted the middle of the stack at 5000 K, held it at 3200 K for 4.5 ps, cooled it to 1400 K in 9 ps and then to 100 K, and relaxed it. r²SCAN at 500 eV (PAW, Γ point, dipole correction) then relaxed it for up to 12 steps, towards 0.12 eV/Å. Atoms tagged 0 stayed where the potentials put them, and those tagged 2 moved as one body. The undoped stacks' and crystalline oxides' values were calculated beforehand in the DFT code, with the same PAW files. A threshold shift is the vacuum step of a blank, which is the same stack with a layer of HfO₂, less this stack's. The blank's layer has as many cations as this one. What HSE06 adds to the blank is taken from a blank with eight. No cell was tested for whether bonds still join the silica to the hafnia.", "check_against_measurements": "At this dose the method failed its check. With La, Al and Y, mean shifts from the blank were 0.165 V off, where predicting no shift gives 0.166, though the three came out in the measured order. From the stack with no layer, which wasn't the check's zero, they were 0.05 V off. The measured values were interpolated or scaled from other doses, and the other elements and quantities are unchecked at this one. No measured shift was compared for Mo.", "limits": "There is no silicon channel, gate metal or fixed charge, and the layer was put at the interface by hand. The potentials have no explicit long-range electrostatics. PET-MAD's energies favour large dipoles more than r²SCAN's do, so it probably exaggerates differences between layers. The slab's free faces can set its gap. The melt's height is fixed by an assumed volume for each oxide, which the added thickness mostly repeats.", "note": "This is one small glass. Its step scatters from glass to glass by 0.6 to 1.2 V, depending on the layer, so only the mean of many is a prediction. A state's shares are as the DFT code divides it among the atoms, and another division would give other shares.", "zero_of_the_shifts": "The blank only adds HfO₂ to HfO₂, which should shift nothing, yet its vacuum step lies 0.21 ± 0.05 V from that of the stack with no layer, for an unknown cause. So the zero of these shifts is unsure by about that much, and those from the blank were mostly more negative than the measured ones. This layer's mean shift is negative from the blank and positive from the stack with no layer, so the calculation doesn't show which way it moves a threshold.", "r2SCAN": {"vacuum_step_hafnia_less_silica_eV": -1.001, "slab_gap_eV": 2.347, "highest_filled_state_shares": {"O": 0.95, "Si": 0.0, "Hf": 0.05, "Mo": 0.0}, "lowest_empty_state_shares": {"O": 0.38, "Si": 0.0, "Hf": 0.04, "Mo": 0.58}, "threshold_shift_V": -0.37, "largest_force_left_eV_per_angstrom": 0.113, "dopants": {"Mo": {"effective_coordination_number": 4.02, "oxygen_bond_angstrom": 1.792, "share_of_its_oxygens_on_Si": 0.22, "share_of_its_oxygens_on_Hf": 0.5}}, "Si_O_Si_bridges": 45, "oxygens_on_one_Si": 6, "O_O_bonds": 0}, "structure_from_the_learned_potentials": {"cell_angstrom": [10.5, 10.5, 29.0], "elements": "O O O O O O O O O Si O O Si Si O Si Si Si O O O O O O O Si O O O O O Si O O O O O O O O O O Si Si Si O Si O O O Si O O O Si Si O O Si Si Si O Si O Si Si O O Si O Si Si O Hf O O O O O O O Hf Hf O O O Hf Hf O Hf O O O Hf Hf O Hf O O O Hf O O O O O O Hf O O O O Hf O O Hf O Hf Hf O O O O Hf O Hf O O O O O Hf O Hf Hf O Hf Hf O Hf O Hf O O O O O O O Mo O O O Mo O O O Mo Mo O", "tags": "1001000100101011101011011101100011011110001100100000001011101111101100002221211212211121211222111111121212112122211111221221121112222212212221221111111111111111", "positions_angstrom": [[2.559, 2.75, 10.38], [7.977, 2.748, 7.033], [0.426, 9.484, 7.615], [6.339, 6.703, 14.653], [2.584, 2.646, 5.906], [4.185, 0.449, 6.367], [9.515, 9.741, 5.429], [1.614, 5.876, 10.004], [2.039, 4.202, 7.932], [7.746, 1.691, 8.229], [2.504, 10.272, 12.518], [6.371, 1.012, 7.772], [3.256, 1.874, 9.184], [0.568, 9.525, 5.989], [6.225, 4.273, 13.657], [5.07, 4.304, 9.317], [1.704, 6.056, 11.604], [9.56, 9.828, 8.403], [6.162, 0.205, 10.551], [1.297, 8.131, 5.492], [8.603, 6.108, 10.329], [3.81, 0.498, 9.839], [8.597, 4.931, 5.792], [9.485, 8.06, 12.064], [7.611, 2.141, 9.816], [3.411, 3.539, 11.556], [0.085, 3.268, 6.404], [8.166, 5.925, 12.904], [4.836, 3.988, 10.913], [8.351, 9.051, 7.648], [9.152, 0.88, 8.233], [5.559, 10.349, 7.025], [3.584, 2.441, 12.747], [0.181, 5.81, 12.129], [2.138, 6.81, 7.667], [4.582, 8.654, 12.992], [9.409, 9.217, 9.88], [6.876, 2.088, 12.453], [2.619, 4.824, 12.135], [9.245, 4.48, 8.376], [2.243, 1.184, 8.058], [7.773, 6.522, 7.743], [9.222, 6.463, 11.815], [5.568, 8.046, 11.833], [9.147, 3.828, 6.867], [1.614, 5.299, 5.609], [7.126, 2.913, 13.863], [8.038, 7.598, 5.406], [1.598, 0.23, 5.656], [6.657, 4.666, 9.002], [1.607, 3.85, 6.414], [4.051, 5.562, 8.925], [10.165, 6.702, 6.772], [6.602, 9.758, 5.885], [7.274, 1.231, 11.146], [1.216, 6.734, 6.332], [2.63, 6.304, 17.313], [5.69, 6.454, 12.137], [4.988, 9.901, 9.768], [2.69, 1.112, 6.488], [6.608, 5.79, 13.309], [2.32, 7.522, 11.956], [8.594, 9.176, 11.295], [4.729, 8.488, 10.52], [2.942, 8.714, 12.882], [8.066, 5.465, 8.923], [4.462, 2.902, 8.633], [8.495, 0.255, 11.628], [8.619, 6.443, 6.37], [5.19, 9.317, 8.257], [2.451, 5.576, 8.68], [8.099, 9.102, 6.036], [5.562, 3.919, 21.777], [4.092, 7.419, 23.164], [2.797, 2.172, 23.539], [3.876, 8.983, 19.111], [5.239, 9.169, 23.59], [6.878, 5.658, 20.024], [6.984, 3.864, 17.748], [8.092, 3.92, 21.587], [1.777, 8.692, 16.799], [6.679, 5.669, 22.068], [1.428, 2.172, 22.064], [0.384, 4.792, 16.187], [6.629, 7.408, 17.699], [9.054, 5.98, 18.756], [1.429, 9.171, 22.062], [3.244, 3.85, 19.518], [10.49, 2.169, 23.591], [0.438, 9.337, 18.281], [7.195, 9.486, 15.678], [2.798, 9.174, 23.537], [2.796, 5.675, 23.538], [4.092, 0.419, 23.167], [10.39, 3.257, 14.95], [8.689, 7.256, 15.974], [0.606, 2.13, 18.277], [1.926, 3.278, 14.674], [9.883, 0.748, 18.997], [4.121, 5.605, 19.433], [3.125, 0.288, 19.441], [2.842, 7.421, 21.58], [1.532, 9.45, 19.988], [5.237, 5.668, 23.589], [0.865, 7.4, 18.699], [8.046, 5.672, 23.543], [4.338, 2.084, 18.844], [5.803, 2.512, 17.167], [0.312, 3.921, 21.778], [7.231, 2.179, 19.921], [0.313, 7.421, 21.776], [10.49, 9.171, 23.59], [9.343, 7.42, 23.17], [7.308, 0.872, 17.52], [9.946, 3.671, 18.885], [8.017, 4.099, 19.404], [9.032, 8.906, 18.872], [0.426, 5.476, 18.204], [4.091, 3.918, 23.168], [8.092, 0.42, 21.585], [6.798, 9.228, 19.981], [8.048, 2.172, 23.544], [8.094, 7.419, 21.585], [2.725, 4.536, 16.002], [1.624, 5.393, 19.913], [6.68, 2.171, 22.069], [2.92, 0.803, 15.078], [1.801, 2.18, 19.967], [2.305, 8.54, 14.342], [2.842, 0.421, 21.581], [5.564, 0.421, 21.777], [9.345, 0.419, 23.168], [0.313, 0.42, 21.773], [1.427, 5.672, 22.064], [2.921, 7.207, 19.354], [5.239, 2.17, 23.594], [6.68, 9.17, 22.067], [7.976, 0.308, 19.443], [5.566, 7.42, 21.776], [9.342, 3.92, 23.171], [8.048, 9.173, 23.542], [7.76, 7.433, 19.43], [2.84, 3.921, 21.583], [10.489, 5.671, 23.592], [3.1, 6.127, 14.864], [1.829, 0.516, 17.922], [8.672, 0.665, 14.312], [7.096, 8.558, 11.613], [6.688, 2.165, 15.269], [8.52, 0.503, 15.977], [8.675, 3.404, 14.006], [4.41, 3.655, 16.42], [0.576, 1.58, 13.628], [2.952, 7.698, 15.894], [4.538, 8.266, 16.175], [1.995, 3.752, 17.88], [9.776, 9.906, 16.462], [7.078, 7.731, 16.005], [2.328, 1.326, 13.6], [9.858, 2.035, 16.428]]}, "structure_after_r2SCAN": {"cell_angstrom": [10.5, 10.5, 29.0], "elements": "O O O O O O O O O Si O O Si Si O Si Si Si O O O O O O O Si O O O O O Si O O O O O O O O O O Si Si Si O Si O O O Si O O O Si Si O O Si Si Si O Si O Si Si O O Si O Si Si O Hf O O O O O O O Hf Hf O O O Hf Hf O Hf O O O Hf Hf O Hf O O O Hf O O O O O O Hf O O O O Hf O O Hf O Hf Hf O O O O Hf O Hf O O O O O Hf O Hf Hf O Hf Hf O Hf O Hf O O O O O O O Mo O O O Mo O O O Mo Mo O", "tags": "1001000100101011101011011101100011011110001100100000001011101111101100002221211212211121211222111111121212112122211111221221121112222212212221221111111111111111", "positions_angstrom": [[2.542, 2.698, 10.361], [7.977, 2.748, 7.033], [0.426, 9.484, 7.615], [6.292, 6.467, 14.568], [2.584, 2.646, 5.906], [4.185, 0.449, 6.367], [9.515, 9.741, 5.429], [1.639, 5.842, 10.022], [2.039, 4.202, 7.932], [7.746, 1.691, 8.229], [2.608, 10.085, 12.594], [6.371, 1.012, 7.772], [3.271, 1.846, 9.179], [0.568, 9.525, 5.989], [6.257, 4.105, 13.553], [5.063, 4.292, 9.32], [1.734, 5.96, 11.627], [9.56, 9.828, 8.403], [6.192, 0.112, 10.514], [1.297, 8.131, 5.492], [8.626, 6.092, 10.318], [3.826, 0.473, 9.842], [8.597, 4.931, 5.792], [9.503, 7.991, 12.071], [7.608, 2.099, 9.826], [3.402, 3.429, 11.558], [0.085, 3.268, 6.404], [8.205, 5.776, 12.87], [4.815, 3.922, 10.906], [8.351, 9.051, 7.648], [9.152, 0.88, 8.233], [5.559, 10.349, 7.025], [3.562, 2.277, 12.702], [0.203, 5.742, 12.124], [2.138, 6.81, 7.667], [4.712, 8.502, 12.983], [9.454, 9.173, 9.862], [6.838, 1.915, 12.444], [2.604, 4.696, 12.15], [9.245, 4.48, 8.376], [2.243, 1.184, 8.058], [7.773, 6.522, 7.743], [9.251, 6.394, 11.812], [5.629, 7.927, 11.763], [9.147, 3.828, 6.867], [1.614, 5.299, 5.609], [7.051, 2.702, 13.864], [8.038, 7.598, 5.406], [1.598, 0.23, 5.656], [6.657, 4.666, 9.002], [1.607, 3.85, 6.414], [4.051, 5.562, 8.925], [10.165, 6.702, 6.772], [6.602, 9.758, 5.885], [7.288, 1.134, 11.123], [1.216, 6.734, 6.332], [2.746, 5.832, 17.355], [5.764, 6.323, 12.019], [4.979, 9.85, 9.773], [2.69, 1.112, 6.488], [6.632, 5.619, 13.212], [2.405, 7.383, 12.02], [8.633, 9.1, 11.27], [4.735, 8.422, 10.501], [3.072, 8.544, 12.951], [8.066, 5.465, 8.923], [4.461, 2.888, 8.622], [8.518, 0.176, 11.619], [8.619, 6.443, 6.37], [5.19, 9.317, 8.257], [2.451, 5.576, 8.68], [8.099, 9.102, 6.036], [5.592, 3.314, 21.804], [4.123, 6.814, 23.191], [2.827, 1.567, 23.566], [3.905, 8.411, 19.162], [5.269, 8.564, 23.617], [6.86, 5.059, 20.056], [6.958, 3.291, 17.77], [8.122, 3.315, 21.614], [1.831, 8.166, 16.873], [6.709, 5.064, 22.095], [1.458, 1.567, 22.091], [0.376, 4.302, 16.258], [6.612, 6.732, 17.727], [9.008, 5.372, 18.811], [1.46, 8.566, 22.089], [3.245, 3.286, 19.531], [10.521, 1.564, 23.618], [0.422, 8.74, 18.307], [7.306, 8.948, 15.908], [2.828, 8.569, 23.564], [2.826, 5.07, 23.565], [4.123, -0.186, 23.194], [10.37, 2.797, 14.98], [8.674, 6.622, 15.967], [0.635, 1.557, 18.342], [1.906, 2.982, 14.617], [9.869, 0.146, 18.991], [4.102, 5.04, 19.492], [3.142, -0.294, 19.464], [2.873, 6.816, 21.607], [1.55, 8.824, 20.004], [5.268, 5.063, 23.617], [0.821, 6.801, 18.694], [8.077, 5.067, 23.57], [4.305, 1.5, 18.837], [5.73, 2.038, 17.082], [0.342, 3.316, 21.805], [7.21, 1.571, 19.954], [0.344, 6.816, 21.804], [10.521, 8.566, 23.617], [9.374, 6.815, 23.197], [7.404, 0.426, 17.486], [9.915, 3.061, 18.95], [7.983, 3.5, 19.433], [8.982, 8.315, 18.817], [0.364, 4.88, 18.288], [4.122, 3.313, 23.195], [8.123, -0.184, 21.612], [6.806, 8.647, 20.005], [8.079, 1.567, 23.572], [8.124, 6.814, 21.612], [2.672, 4.157, 16.071], [1.623, 4.814, 19.947], [6.71, 1.566, 22.097], [3.128, 0.635, 15.094], [1.814, 1.594, 20.002], [2.538, 8.302, 14.437], [2.872, -0.184, 21.608], [5.595, -0.184, 21.805], [9.375, -0.186, 23.195], [0.344, -0.184, 21.801], [1.458, 5.067, 22.091], [2.909, 6.648, 19.372], [5.269, 1.564, 23.621], [6.711, 8.565, 22.094], [7.968, -0.27, 19.475], [5.597, 6.814, 21.804], [9.373, 3.315, 23.198], [8.078, 8.568, 23.57], [7.718, 6.838, 19.443], [2.87, 3.316, 21.61], [10.52, 5.066, 23.619], [3.039, 5.738, 14.878], [1.818, -0.061, 17.966], [8.531, 0.225, 14.463], [7.142, 8.448, 11.513], [6.429, 1.971, 15.173], [8.674, -0.029, 16.113], [8.627, 3.058, 14.118], [4.322, 3.274, 16.576], [0.608, 1.15, 13.782], [3.035, 7.273, 15.929], [4.63, 7.781, 16.279], [1.948, 3.208, 17.908], [9.928, 9.298, 16.398], [7.096, 7.198, 16.067], [2.396, 1.138, 13.668], [9.95, 1.512, 16.463]]}, "run_times": ["melt and quench of 2 cells with the learned potential PET-MAD, 64 runs (160 atoms): 2,015 to 5,347 s each on 4 vCPUs (AMD EPYC, Intel Xeon).", "r²SCAN relaxation, 128 runs (160 atoms): 120 to 696 s each on 16 vCPUs (AMD EPYC, Intel Xeon).", "HSE06 single point, 4 runs (160 atoms): 704 to 788 s each on 16 vCPUs (AMD EPYC, Intel Xeon)."]}